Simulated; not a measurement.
{"formula": "UN", "space_group": "R-3m", "property": "plasma frequency and Fermi velocity", "method": {"name": "r²SCAN", "program": "The DFT code and BoltzTraP2 26.3.1", "known_error": "In our tests on 28 metals, its plasma frequencies missed the measured ones by 13% in the median and were mostly too high, most of all in the magnets Fe and FeSn, at 1.7 and 2.6 times the measured."}, "notes": ["BoltzTraP2 interpolated the bands from 396 irreducible k-points. The sums over the Fermi surface are at 300 K, without spin–orbit coupling. The plasma frequency is Drude's, unscreened. All electrons are taken to have one mean free path λ, which isn't calculated. Correlations that make electrons heavier are left out.", "In reality an actinide's 5f bands are much changed by spin–orbit coupling and by correlation, which are left out, so these figures are only a rough guide wherever those bands reach the Fermi level.", "These are the figures of the magnetic order that is given, and can change much with that order.", "The remaining notes are on the crystal's structure and ground state.", "DFT can miss strong correlation in the 5f bands of uranium, so the real states at the Fermi level may be quite different.", "r²SCAN can give a metal moments that are too large, or that the real one lacks, and can choose the wrong order."], "caution": "The crystal's structure or ground state is in some doubt; see the notes after the results.", "values": {"plasma_frequency_eV": 3.57, "rms_fermi_velocity_1e5_m_per_s": 3.49, "resistivity_times_mean_free_path_1e-16_ohm_m2": 14.1, "lowest_plasma_frequency_eV": 3.16, "highest_plasma_frequency_eV": 4.26, "resistivity_times_mean_free_path_along_best_axis_1e-16_ohm_m2": 11.0, "resistivity_times_mean_free_path_along_worst_axis_1e-16_ohm_m2": 16.4}, "structure": {"cell": {"a": 3.412, "c": 8.805}, "sites": [["U", "3a", 0, 0, 0], ["N", "3b", 0, 0, 0.5]], "relaxed_in": "r²SCAN", "starting_structure": "a measured one from the Crystallography Open Database"}, "ground_state": {"method": "r²SCAN", "program": "dft", "energy_above_hull_meV_per_atom": 0, "magnetic_order": "antiferromagnetic"}, "notes_on_the_results": {"notes": ["The plasma frequency is 3.16 eV in the ab plane and 4.26 along c, with a root mean square of 3.57. On their own k-mesh, these sums have 0.59 states per eV and atom at the Fermi level.", "The resistivity times λ is 16.4 × 10⁻¹⁶ Ω m² in the ab plane and 11.0 along c, with a harmonic mean of 14.1.", "The remaining notes are on the crystal's structure and ground state.", "The crystal's relaxation began in space group Fm-3m with 2 atoms in the primitive cell, and didn't keep that symmetry.", "A partly filled 5f shell has several states in r²SCAN, and a calculation can end in one that is up to 0.1 eV per atom above the lowest, with another gap and another ranking of the magnetic orders. In our tests, r²SCAN's volumes for metals with moments on uranium ran from 4% too small to 7% too large. An order of the 5f electrons can distort a crystal far more here than it really does: in our tests it strained a cubic one by 3.5%. In our tests against measurement, r²SCAN bound U₂N₃ too strongly, by 0.12 to 0.15 eV per atom, though it had UN's formation energy right.", "The ground state's moments on uranium are the spins alone, without the orbital moments that spin–orbit coupling brings. The real moments on uranium, and their order, may be quite different, and in many such metals they vanish.", "Against the structure on which the magnetic orders were first compared, the lowest one's relaxation strains the crystal by up to 4.0%.", "Spin–orbit coupling takes the ground state's density of states at the Fermi level from 0.60 to 0.73 per eV per atom."]}, "run_times": {"this_property": ["r²SCAN single point with band energies, 3 runs (4 atoms, 4,000 k-points, spin-polarised): from 28 s (bands at 396 k-points) to 30 s (bands at 144 k-points) on 16 vCPUs (AMD EPYC), summing to 86 s.", "BoltzTraP2, band interpolation and Boltzmann transport, 2 runs (4 atoms, 10 bands): 7 s (396 irreducible k-points) and 8 s (144 irreducible k-points) on 4 vCPUs (Intel Xeon).", "Together these used 24 vCPU-minutes."]}}